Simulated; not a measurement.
{"formula": "Cs2GeP2", "space_group": "Ibam", "property": "relaxed structure and formation energy", "method": {"name": "r²SCAN+rVV10", "program": "dft"}, "notes": ["A learned potential took the relaxation's first steps, and DFT finished it. No distortion of lower symmetry was looked for, except any that an order of spins or orbitals brings, so the crystal may be unstable against one.", "The hull is built from a list of measured and predicted phases of these elements, in the same method. Most of those were relaxed by a learned potential and then loosely by DFT, which in a few left the potential's cell as it was.", "The formation energy is relative to bcc Cs, diamond Ge and black P (measured enthalpies usually start from red P or else from white P, which lies higher).", "Our list of phases has no other structure of this formula, so none was compared.", "The gap in r²SCAN+rVV10 is typically 20 to 30% too narrow, by our tests."], "structure": {"cell": {"a": 7.416, "b": 14.221, "c": 6.367}, "sites": [["Cs", "8j", 0.1633, 0.3519, 0], ["Ge", "4a", 0, 0, 0.25], ["P", "8j", 0.1587, 0.0903, 0]], "relaxed_in": "r²SCAN+rVV10", "before_relaxation": {"source": "a calculated one from the Alexandria database", "space_group": "Ibam", "cell": {"a": 7.643, "b": 14.426, "c": 6.457}, "sites": [["Cs", "8j", 0.1701, 0.3543, 0], ["Ge", "4a", 0, 0, 0.25], ["P", "8j", 0.1547, 0.0904, 0]]}}, "values": {"formation_energy_eV_per_atom": -0.534, "energy_above_hull_meV_per_atom": 0, "cohesive_energy_eV_per_atom": 3.08, "band_gap_eV": 1.39, "gap_is_direct": false, "least_direct_gap_eV": 1.88, "density_g_per_cm3": 3.96, "volume_Å3_per_atom": 33.57, "magnetic_order": "none", "dimensions_of_bonding": 3, "is_polar": false, "nearest_neighbours_Å": {"Ge–P": 2.36, "Cs–P": 3.54}, "neighbours": {"Cs": "6 P at 3.54 to 3.83 Å and 2 Ge at 3.63 Å", "Ge": "4 P at 2.36 Å [GeP₄ tetrahedron, angles 95 to 120°]", "P": "2 Ge at 2.36 Å (85° apart) and 6 Cs at 3.54 to 3.83 Å"}, "shortest_distances_of_other_pairs_Å": {"Ge–Ge": 3.18, "Cs–Cs": 4.0}, "lowest_mixture_of_other_formulas": [{"formula": "Cs2P3", "space_group": "Fmmm", "share_of_atoms": 0.667, "formation_energy_eV_per_atom": -0.621, "structure_is_from": "the Materials Project"}, {"formula": "CsGe", "space_group": "P-43n", "share_of_atoms": 0.239, "formation_energy_eV_per_atom": -0.342, "structure_is_from": "the Materials Project"}, {"formula": "Cs4Ge23", "space_group": "Pm-3n", "share_of_atoms": 0.095, "formation_energy_eV_per_atom": -0.113, "structure_is_by_analogy": true}], "energy_above_that_mixture_meV_per_atom": -28}, "notes_on_the_results": {"notes": ["Through its 4 P, Ge shares edges with 2 Ge. That count leaves out Cs.", "The relaxed crystal is itself among the listed phases, one built by analogy with a form of Cs₂SiP₂.", "No moments survive from a start with parallel spins.", "The band gap is indirect, from the zone-boundary point k = (0, 1, 0) to a point near k = (0.33, 0, 0.36). The least direct gap lies at a point near k = (0.31, 0, 0.31). Here k is in the reciprocal axes of the conventional cell."], "on_the_method": {"known_error": "On compounds with a large volume per atom in our tests, it missed measured formation enthalpies by 0.06 eV per atom and volumes by 1.7% on average. Its competing phases and elements may have used any of our builds. Put on one zero, their energies agreed within 0.13 meV per atom in nine of ten, but about one magnetic run in fifty ended in another state."}}, "run_times": {"relaxation_and_ground_state": ["The learned potential PET-MAD, first guess at the structure, which DFT may not use (10 atoms): 11 s on 4 vCPUs (Intel Xeon).", "r²SCAN+rVV10 single point, 2 runs (10 atoms): 8 s (120 k-points) and 17 s (32 k-points, spin-polarised) on 4 vCPUs.", "r²SCAN+rVV10 relaxation (10 atoms, 32 k-points, 6 steps): 16 s on 4 vCPUs (Intel Xeon).", "r²SCAN+rVV10 single point with band energies, 2 runs (10 atoms, 32 k-points): 5 s (bands at 61 k-points) and 9 s (bands at 41 k-points) on 16 vCPUs.", "r²SCAN+rVV10 single point with band energies (10 atoms, 32 k-points, bands at 15 k-points): 8 s on 4 vCPUs (AMD EPYC).", "Together these used 7.7 vCPU-minutes."]}}